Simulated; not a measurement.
{"formula": "Ru2Zn3", "space_group": "P4_132", "property": "optical response and colour of a metal", "method": {"name": "r²SCAN", "program": "dft", "known_error": "In our tests on 21 metals, its reflectance near 633 nm missed the measured one by 4 percentage points in the median, but by 19 to 28 in copper, TiN and AuAl₂, and in an earlier test by 38 in VN."}, "notes": ["The spectrum is that of independent particles, without local fields or spin–orbit coupling. The free electrons' damping isn't calculated, but taken as 0.1 eV. The transitions between bands are smeared by 0.1 eV, and their lifetimes, which would smooth peaks and dips, are left out.", "A reflectance is a flat surface's at normal incidence, and the colour is that of its mirror reflection in daylight. They and ε are means over polarisations. The film is free-standing and has that mean ε, and the sunlight is AM1.5G. The sphere is far smaller than the wavelength, and a value for a range is a mean over photon energy. The dip is the lowest clear local minimum from 390 to 750 nm, and its place is only rough.", "The lowest plasmon is taken as the first energy at which ε₁ rises through zero with an ε₂ under 2, or under 5 if that zero is sharp. The strongest peak of energy loss can lie far higher. Over 8 eV ε₁ often grazes zero, so the plasmon can be many eV wide, and another zero could have counted. Its energy hasn't been tested against measurement."], "structure": {"cell": {"a": 6.569}, "sites": [["Ru", "8c", 0.0693, 0.0693, 0.0693], ["Zn", "12d", 0.125, 0.2085, 0.4585]], "relaxed_in": "r²SCAN", "starting_structure": "a guess, made by putting other elements into another crystal's structure, and relaxing or resizing it with learned potentials"}, "values": {"unscreened_plasma_energy_of_free_electrons_eV": 2.46, "lowest_plasmon_eV": 14.73, "interband_onset_eV": null, "reflectance_percent": {"450 nm": 59, "550 nm": 54, "633 nm": 58, "650 nm": 56}, "permittivity_at_633_nm": {"ε1": 8.7, "ε2": 32}, "dip_in_reflectance": {"wavelength_nm": 690, "reflectance_percent": 54}, "interband_ε2": {"0.5 eV": 49, "0.75 eV": 38, "1 eV": 29, "1.25 eV": 38, "1.5 eV": 34, "2 eV": 32, "3 eV": 19, "5 eV": 12}, "colour_CIELAB": {"L*": 80, "a*": 1, "b*": -2, "C*": 2}, "sunlight_absorbed_by_an_opaque_piece_percent": 42, "daylight_through_a_10_nm_film_percent": 16, "absorption_of_a_small_sphere_in_water_um2_per_um3": {"400 to 700 nm": 10, "700 to 1350 nm": 3.4}, "mean_interband_ε2_from_800_to_2500_nm": 36}, "ground_state": {"method": "r²SCAN", "program": "dft", "energy_above_hull_meV_per_atom": 20, "magnetic_order": "none"}, "notes_on_the_results": {"notes": ["The mean ε₁ first rises through zero at 0.25 eV, but with an ε₂ of 114 that is too damped to count as a plasmon. The lowest zero that is sharp, or has little loss, is the plasmon at 14.73 eV.", "Up to 8 eV, the mean ε₂ of the transitions between bands has a local peak of 38 at 1.2 eV. It is already over 1 at 0.3 eV, the lowest energy that is looked at, so no onset is given. A clear window, in which it stays under 1 just above the plasmon, is looked for only where the plasmon lies under 5 eV.", "The absorption of a small sphere of it in water has no strong, clear peak between 0.5 and 5 eV, but rises to 43 μm² per μm³ by 5 eV. The sphere's plasmon needs ε₁ near −3.5 and a small ε₂."]}, "run_times": {"this_property": ["r²SCAN single point with independent-particle optics (20 atoms, 256 k-points, 266 bands, k·p interpolation between the k-points): 3.8 min on 4 vCPUs (Intel Xeon)."]}}